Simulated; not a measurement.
{"formula": "DyPS4", "space_group": "I4_1/acd", "property": "point defect", "of": {"defect": "interstitial H"}, "method": {"name": "HSE06 supercell at one k-point, with the atoms held where r²SCAN left them after a search in PBEsol, and corrected for its size", "program": "VASP 6.6.1, with our DFT code for the band gap and the permittivities, and pydefect 0.10.1 for the correction", "known_error": "Hydrogen's levels were 0.09 eV from measured ones on average in eight semiconductors, though in wide gaps it came out deep where a shallow state is also seen."}, "notes": ["Charges from +1 to −1 were calculated, in a supercell of 48 atoms whose images lie 10.7 Å apart. There, at one mean-value k-point, away from Γ, VASP relaxed twelve defect structures with PBEsol, and then, with r²SCAN, the best at each charge that the defect held. A relaxation stops, often at its first step in the second functional, once it is predicted to gain under 4 meV more in the first or 8 meV in the second, and that gain is counted. One that runs out of steps may have up to 50 meV left. The size correction (after Kumagai and Oba) uses a static permittivity of 10.3 to 11.7 by axis.", "Only its likeliest places were calculated, so a lower one may have been missed. Only the nearest neighbours are listed, so longer bonds may be left out.", "The remaining notes are on the crystal's structure and ground state.", "Dy is calculated as trivalent, with its 4f electrons held in the core, so their moment and levels are left out. Its PAW file is pslibrary's, regenerated with an added f projector that was set by agreement with VASP.", "The gap in r²SCAN is usually too narrow, but the 4f levels that are left out, above all Pr's and Tb's, can really lie inside a wide gap, and make the real one narrower still."], "caution": "Some of these results are doubtful; see the notes after them.", "structure": {"origin_choice": 2, "cell": {"a": 10.723, "c": 19.05}, "sites": [["Dy", "8a", 0, 0.25, 0.375], ["Dy", "8b", 0, 0.25, 0.125], ["P", "16e", 0.0376, 0, 0.25], ["S", "32g", 0.0661, 0.0042, 0.8394], ["S", "32g", 0.0878, 0.1134, 0.0033]], "relaxed_in": "r²SCAN", "starting_structure": "a measured one from the Crystallography Open Database"}, "values": {"host_band_gap_eV": 3.21, "stable_charges": [1, -1], "transition_levels": [{"charges": "+1/-1", "above_valence_band_eV": 2.17, "below_conduction_band_eV": 1.04}]}, "ground_state": {"method": "r²SCAN", "program": "our DFT code", "energy_above_hull_meV_per_atom": 0, "magnetic_order_without_4f_moments": "none"}, "notes_on_the_results": {"notes": ["VASP then ran HSE06 on three of the defect's structures and on the perfect cell, with the atoms held. Those are the states that were stable in r²SCAN or might become so, and the hybrid hasn't tested any other charge. The valence-band top is the perfect cell's highest level, moved by r²SCAN's step from its k-point to the true top, and the gap of 3.2 eV is HSE06's by our DFT code. The 4f electrons of Dy are held in the core, so any band edge, level or trapping that they would bring is left out.", "As the Fermi level rises through the gap, the defect's charge goes from +1 to −1. (+1/−1) lies 2.17 eV above the valence-band top and 1.04 eV below the conduction-band bottom. It takes more than one electron at once (negative U), and there the charge 0 lies 0.28 eV higher.", "Counting from the valence-band top, the study from r²SCAN's energies, in the same gap, has (+1/−1) at 2.16 eV.", "At a charge of +1, it has 1 S at 1.40 Å. At a charge of −1, it has 1 P at 1.38 Å.", "HSE06 often makes so wide a gap too narrow, by a few tenths of an eV or, in the widest, by over 2 eV, so levels may lie further from one edge or both than is given, and one just inside the true gap may be missed."]}, "run_times": {"this_property": ["Our DFT code, r²SCAN single point (48 atoms, 16 k-points): 21 s on 4 vCPUs (Intel Xeon).", "Our DFT code, HSE06 single point with band energies (48 atoms, 2×2×2 k-mesh, bands at 2 k-points): 3.8 min on 32 vCPUs (AMD EPYC).", "Our DFT code, r²SCAN single point with band energies (48 atoms, 16 k-points, bands at 4 k-points): 16 s on 16 vCPUs (AMD EPYC).", "Our DFT code, r²SCAN DFPT Γ-point phonons, permittivity and Born charges with their ground state (48 atoms, 16 k-points, 16-point k-mesh for the field's response in a reduced basis): 17 min on 32 vCPUs (AMD EPYC).", "pydefect, finite-size charge corrections, 14 runs: 2 to 4 s each on 4 vCPUs, summing to 34 s.", "Its runs, timed or not, include those on the perfect crystal, and the semilocal search for the defect's structures."]}}